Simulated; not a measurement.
{"formula": "IrAs2", "space_group": "P2_1/c", "property": "Seebeck coefficient against doping and temperature", "of": {"carriers": "electrons"}, "method": {"name": "Boltzmann equation at a constant relaxation time, on r²SCAN's bands with spin–orbit coupling", "program": "The DFT code and BoltzTraP2 26.3.1", "known_error": "In our tests on 18 doped crystals with gaps under 1 eV in r²SCAN, it missed 76 measured coefficients by 24 μV/K in the median, and nine in ten by under 100."}, "notes": ["BoltzTraP2 interpolated the bands from 571 k-points that symmetry leaves distinct, and misses further points near the edges by about 1 meV.", "Each mass is that of one parabolic band with as many electrons and the same conductivity or Seebeck coefficient. Those are of the electrons alone, and count the undoped crystal's own among them.", "The values without an axis are for grains of all orientations side by side. In so low a symmetry the axes are the conductivity's principal ones, which are found anew at each doping and temperature.", "While one sign of carrier conducts, the coefficient depends on how the relaxation time changes with energy, and not on its length. The second set of values has scattering in proportion to the density of states, which in doped crystals missed measurements by more, nearly always falling short, and sometimes had the wrong sign.", "Doping only moves the Fermi level in the static crystal's bands, which is crude at 10²¹ per cm³. Phonon drag and polarons are left out, and whether the crystal can be so doped or so heated isn't calculated."], "caution": "Some of these results are doubtful; see the notes after them.", "structure": {"cell": {"a": 6.09, "b": 6.097, "c": 6.189, "beta": 112.89}, "sites": [["Ir", "4e", 0.2275, 0.0004, 0.2085], ["As", "4e", 0.1616, 0.1291, 0.8161], ["As", "4e", 0.3456, 0.6256, 0.1265]], "relaxed_in": "r²SCAN", "starting_structure": "a measured one from the Crystallography Open Database"}, "values": {"net_doping_per_cm3": [1e+18, 1e+19, 1e+20, 1e+21], "seebeck_coefficient_microvolt_per_K": {"300 K": [-520, -324, -149, -84], "600 K": [-649, -454, -269, -146], "900 K": [-56, -515, -351, -188]}, "seebeck_coefficient_with_scattering_by_density_of_states_microvolt_per_K": {"300 K": [-458, -264, -94, 0], "600 K": [-552, -357, -169, -45], "900 K": [-32, -403, -236, -93]}, "seebeck_coefficient_by_axis_microvolt_per_K": {"best conducting": {"300 K": [-524, -328, -153, -79], "600 K": [-650, -455, -269, -140], "900 K": [-118, -515, -345, -179]}, "second": {"300 K": [-518, -322, -146, -80], "600 K": [-643, -449, -264, -147], "900 K": [-31, -512, -351, -192]}, "third": {"300 K": [-516, -320, -146, -96], "600 K": [-655, -462, -278, -159], "900 K": [15, -520, -364, -199]}}, "conductivity_over_relaxation_time_1e18_per_ohm_m_s": {"300 K": [0.023, 0.23, 2.2, 18], "600 K": [0.02, 0.2, 2.0, 18], "900 K": [0.052, 0.19, 1.8, 17]}, "conductivity_over_relaxation_time_by_axis_1e18_per_ohm_m_s": {"best conducting": {"300 K": [0.031, 0.31, 3.0, 25], "600 K": [0.029, 0.28, 2.8, 25], "900 K": [0.067, 0.26, 2.5, 23]}, "second": {"300 K": [0.022, 0.22, 2.0, 15], "600 K": [0.019, 0.19, 1.8, 15], "900 K": [0.048, 0.17, 1.6, 15]}, "third": {"300 K": [0.016, 0.15, 1.4, 13], "600 K": [0.014, 0.14, 1.3, 13], "900 K": [0.042, 0.14, 1.3, 13]}}, "undoped_seebeck_coefficient_microvolt_per_K": {"600 K": 381, "900 K": 253}, "undoped_seebeck_coefficient_with_scattering_by_density_of_states_microvolt_per_K": {"600 K": 367, "900 K": 218}, "undoped_seebeck_coefficient_by_axis_microvolt_per_K": {"best conducting": {"600 K": 326, "900 K": 203}, "second": {"600 K": 380, "900 K": 278}, "third": {"600 K": 470, "900 K": 300}}, "undoped_conductivity_over_relaxation_time_1e18_per_ohm_m_s": {"600 K": 0.0015, "900 K": 0.055}, "undoped_conductivity_over_relaxation_time_by_axis_1e18_per_ohm_m_s": {"best conducting": {"600 K": 0.002, "900 K": 0.068}, "second": {"600 K": 0.0014, "900 K": 0.052}, "third": {"600 K": 0.0012, "900 K": 0.046}}, "undoped_carriers_of_each_sign_per_cm3": {"600 K": 2.3e+16, "900 K": 9.8e+17}, "fermi_level_above_the_conduction_band_bottom_eV": {"300 K": [-0.09, -0.03, 0.05, 0.21], "600 K": [-0.25, -0.13, 0.0, 0.18], "900 K": [-0.4, -0.26, -0.07, 0.15]}, "conductivity_mass_in_electron_masses": {"300 K": [1.2, 1.2, 1.3, 1.6], "600 K": [1.4, 1.4, 1.4, 1.6], "900 K": [1.5, 1.5, 1.5, 1.7]}, "seebeck_mass_in_electron_masses": {"300 K": [1.2, 1.2, 1.3, 2.9], "600 K": [1.7, 1.7, 1.8, 2.9], "900 K": [2.3, 2.3, 2.4, 2.9]}, "highest_power_factor_over_relaxation_time_1e10_W_per_m_K2_s": {"300 K": 12, "600 K": 38, "900 K": 60}, "doping_at_that_power_factor_per_cm3": {"300 K": 1e+21, "600 K": 1e+21, "900 K": 1e+21}, "seebeck_coefficient_at_that_power_factor_microvolt_per_K": {"300 K": -84, "600 K": -146, "900 K": -188}, "with_a_coefficient_of_at_least_100_microvolt_per_K": {"highest_power_factor_over_relaxation_time_1e10_W_per_m_K2_s": {"300 K": 5.3}, "doping_at_that_power_factor_per_cm3": {"300 K": 3e+20}, "seebeck_coefficient_at_that_power_factor_microvolt_per_K": {"300 K": -100}}, "gap_of_these_bands_eV": 0.87}, "ground_state": {"method": "r²SCAN", "program": "dft", "energy_above_hull_meV_per_atom": 0, "magnetic_order": "none"}, "notes_on_the_results": {"notes": ["The undoped crystal's own electrons and holes change the coefficient by 10 μV/K or more up to 10¹⁹ per cm³ at 900 K, and the second set's often at heavier doping and lower temperature too. Those values hang on the gap, and on giving electrons and holes the same relaxation time. r²SCAN usually makes a gap too narrow. HSE06 gives these bands a gap of 1.28 eV.", "The bands have a gap of 0.87 eV, against a gap of 0.91 eV without spin–orbit coupling.", "Within 0.3 eV of their bottom, the conduction bands have minima at Γ (one valley), at the zone-boundary point k = (0.5, 0.5, −0.5) (one valley, 0.22 eV higher) and at a point near k = (0.25, 0.5, 0.32) (2 valleys, 0.27 eV higher). Here k is in the reciprocal axes of the conventional cell. Valleys with a barrier of under 15 meV between them count as one.", "The undoped values hang on the gap, and the coefficient above all on the assumption that electrons and holes have the same relaxation time. At 600 K they hold only for a perfect crystal, since a real one's defects can outnumber so few carriers. At 300 K the gap is too wide for the sums to give them.", "The highest power factor is sought among the dopings of 10¹⁷ to 10²¹ per cm³ that give the coefficient the carriers' own sign, and leave the Fermi level within 0.5 eV of the gap. At 300, 600 and 900 K it is still rising at one of those limits. At 300 K its coefficient is under 100 μV/K in size, so the carriers' own conduction of heat would leave a poor thermoelectric.", "The remaining notes are on the crystal's structure and ground state.", "At its size, the gap in r²SCAN is typically 20 to 40% too narrow, by our tests, and can be under half the real one."]}, "run_times": {"this_property": ["r²SCAN+SOC single point with band energies, 5 runs (12 atoms, 96 k-points): from 37 s (bands at 129 k-points) to 65 s (bands at 147 k-points) on 16 vCPUs (AMD EPYC), summing to 4.1 min.", "BoltzTraP2, band interpolation and Boltzmann transport (12 atoms, 9 bands, 571 irreducible k-points): 4 s on 4 vCPUs (AMD EPYC).", "BoltzTraP2, band interpolation and search for valleys (12 atoms, 9 bands, 571 irreducible k-points): 3 s on 4 vCPUs (AMD EPYC).", "Together these used 66 vCPU-minutes."]}}